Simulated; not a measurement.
{"formula": "HgZnS2", "space_group": "Pmn2_1", "property": "point defect", "of": {"defect": "S on Zn's site"}, "method": {"name": "HSE06 supercell at one k-point, with the atoms held where r²SCAN left them after a search in PBEsol, and corrected for its size", "program": "VASP 6.6.1, with our DFT code for the band gap and the permittivities, and pydefect 0.10.1 for the correction"}, "notes": ["Charges from +4 to −2 were calculated, in a supercell of 48 atoms whose images lie 9.6 Å apart. There, at one mean-value k-point, away from Γ, VASP relaxed 27 defect structures with PBEsol, and then, with r²SCAN, the best at each charge that the defect held. A relaxation stops, often at its first step in the second functional, once it is predicted to gain under 4 meV more in the first or 8 meV in the second, and that gain is counted. One that runs out of steps may have up to 50 meV left. The size correction (after Kumagai and Oba) uses a static permittivity of 12.1 to 14.9 by axis."], "caution": "Some of these results are doubtful; see the notes after them.", "structure": {"cell": {"a": 3.957, "b": 7.012, "c": 6.495}, "sites": [["Hg", "2a", 0, 0.1002, 0], ["Zn", "2a", 0, 0.4212, 0.4962], ["S", "2a", 0, 0.1066, 0.6062], ["S", "2a", 0, 0.4409, 0.1331]], "relaxed_in": "r²SCAN", "starting_structure": "a calculated one from the Alexandria database"}, "values": {"host_band_gap_eV": 1.49, "stable_charges": [1, 0, -2], "transition_levels": [{"charges": "+1/0", "above_valence_band_eV": 0.47, "below_conduction_band_eV": 1.03}, {"charges": "0/-2", "above_valence_band_eV": 1.29, "below_conduction_band_eV": 0.21}]}, "ground_state": {"method": "r²SCAN", "program": "our DFT code", "energy_above_hull_meV_per_atom": 39, "magnetic_order": "none"}, "notes_on_the_results": {"notes": ["VASP then ran HSE06 on five of the defect's structures and on the perfect cell, with the atoms held. Those are the states that were stable in r²SCAN or might become so, and the hybrid hasn't tested any other charge. The valence-band top is the perfect cell's highest level, moved by r²SCAN's step from its k-point to the true top, and the gap of 1.5 eV is HSE06's by our DFT code. These values leave out spin–orbit coupling, which hardly changes the ground state's gap.", "As the Fermi level rises through the gap, the defect's charge goes from +1 to 0, then −2. (+1/0) lies 0.47 eV above the valence-band top and 1.03 eV below the conduction-band bottom. (0/−2) lies 1.29 eV above the valence-band top and 0.21 eV below the conduction-band bottom. It takes more than one electron at once (negative U), and there the charge −1 lies 0.20 eV higher.", "Counting from the valence-band top, the study from r²SCAN's energies, in the same gap, has (+2/+1) at 0.02 eV; (+1/0) at 0.48 eV; (0/−2) at 1.17 eV.", "At a charge of +1, with one unpaired electron and 57% of the atoms' spin on two S, it has 2 S at 1.98 to 2.14 Å, where Zn had 4 S at 2.32 to 2.37 Å (of which 2 S are now 2.93 Å away), and lies 0.6 Å off the site. At a charge of 0, it has 2 S at 2.06 to 2.25 Å, where Zn had 4 S at 2.32 to 2.37 Å (of which 2 S are now 2.72 to 3.32 Å away), and lies 0.9 Å off the site. At a charge of −2, it has 1 S at 2.05 Å and 1 Zn at 2.24 Å, where Zn had 4 S at 2.32 to 2.37 Å (of which 3 S are now 3.11 to 3.91 Å away), and lies 2.0 Å off the site, and one S atom has moved 1.2 Å away from the defect's site.", "That near the conduction-band bottom, and at so high a charge, (0/−2) may not lie in the gap at all, given the error of the correction for the cell's size.", "At a charge of −2 it has moved so far that it is really an interstitial beside a vacancy. Only the nearest neighbours are listed, so longer bonds may be left out.", "The remaining notes are on the crystal's structure and ground state.", "Another structure of this formula, one built by analogy in space group P-4m2, lies 5 meV per atom below the crystal.", "Without spin–orbit coupling, a narrow gap in r²SCAN of a compound of Sb, Te, Hg or Tl can be too wide as well as too narrow."], "on_the_method": {"known_error": "This sort of defect wasn't checked systematically, but donors' levels deeper than 0.1 eV were 0.3 eV from measured ones on average, and anion vacancies' 0.5 eV."}}, "run_times": {"this_property": ["Our DFT code, r²SCAN single point (8 atoms, 54 k-points): 9 s on 4 vCPUs (Intel Xeon).", "Our DFT code, HSE06 single point (8 atoms, 108 k-points): 96 s on 16 vCPUs (Intel Xeon).", "Our DFT code, r²SCAN single point with band energies (8 atoms, 108 k-points, bands at 4 k-points): 12 s on 4 vCPUs (Intel Xeon).", "Our DFT code, r²SCAN DFPT Γ-point phonons, permittivity and Born charges with their ground state (8 atoms, 128 k-points, further k-points of its own for the field's response): 47 s on 16 vCPUs (Intel Xeon).", "pydefect, finite-size charge corrections, 29 runs: 2 to 3 s each on 4 vCPUs, summing to 63 s.", "Its runs, timed or not, include those on the perfect crystal, and the semilocal search for the defect's structures."]}}